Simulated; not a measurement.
{"formula": "Sc2TiRh5B2", "space_group": "P4/mbm", "property": "relaxed structure and formation energy", "method": {"name": "r²SCAN", "program": "dft", "known_error": "On alloys and other crystals with few anions or none in our tests, it missed measured formation enthalpies by 0.05 eV per atom and volumes by 1.5% on average."}, "notes": ["A learned potential took the relaxation's first steps, and DFT finished it. No distortion of lower symmetry was looked for, except any that an order of spins or orbitals brings, so the crystal may be unstable against one.", "The hull is built from a list of measured and predicted phases of these elements, in the same method. Most of those were relaxed by a learned potential and then loosely by DFT, which in a few left the potential's cell as it was.", "In our tests the cohesive energies of 22 transition metals missed by 0.4 eV per atom on average, and a compound carries its elements' errors in proportion.", "The states at the Fermi level are averaged over about 0.1 eV.", "A label such as Rh1 counts that element's sites, in the structure's order.", "Our list of phases has no other structure of this formula, so none was compared."], "values": {"formation_energy_eV_per_atom": -0.939, "energy_above_hull_meV_per_atom": 0, "cohesive_energy_eV_per_atom": 6.17, "band_gap_eV": 0.0, "states_at_fermi_level_per_eV_per_atom": 0.21, "unenhanced_sommerfeld_coefficient_mJ_per_K2_per_mol_of_atoms": 0.51, "density_g_per_cm3": 8.36, "volume_Å3_per_atom": 13.38, "magnetic_order": "none", "dimensions_of_bonding": 3, "is_polar": false, "nearest_neighbours_Å": {"Rh–B": 2.2, "Ti–Rh": 2.63, "Sc–B": 2.66}, "neighbours": {"Sc": "3 B (1 at 2.66 and 2 at 2.80 Å), 10 Rh (2 at 2.77, 4 at 2.86 and 4 at 2.94 Å), 2 Sc at 3.11 Å and 2 Ti at 3.43 Å", "Ti": "8 Rh at 2.63 Å, 2 Ti at 3.11 Å and 4 Sc at 3.43 Å", "Rh1": "4 B at 2.24 Å, 6 Rh (4 at 2.70 and 2 at 3.11 Å) and 4 Sc at 2.77 Å", "Rh2": "2 B at 2.20 Å (90° apart), 2 Ti at 2.63 Å, 6 Rh at 2.70 to 3.11 Å and 4 Sc (2 at 2.86 and 2 at 2.94 Å)", "B": "6 Rh (4 at 2.20 and 2 at 2.24 Å) and 3 Sc (1 at 2.66 and 2 at 2.80 Å)"}, "lowest_mixture_of_other_formulas": [{"formula": "Sc3Rh5B2", "space_group": "P4/mbm", "share_of_atoms": 0.512, "formation_energy_eV_per_atom": -0.943, "structure_is_from": "the Materials Project"}, {"formula": "Sc2Rh6B", "space_group": "Fm-3m", "share_of_atoms": 0.209, "formation_energy_eV_per_atom": -0.808, "structure_is_from": "OQMD"}, {"formula": "Ti3Rh5", "space_group": "Pbam", "share_of_atoms": 0.167, "formation_energy_eV_per_atom": -0.838, "structure_is_from": "the Materials Project"}, {"formula": "TiB2", "space_group": "P6/mmm", "share_of_atoms": 0.112, "formation_energy_eV_per_atom": -1.115, "structure_is_from": "the Materials Project"}], "energy_above_that_mixture_meV_per_atom": -22}, "structure": {"cell": {"a": 9.279, "c": 3.109}, "sites": [["Sc", "4g", 0.1744, 0.6744, 0], ["Ti", "2a", 0, 0, 0], ["Rh", "2c", 0, 0.5, 0.5], ["Rh", "8j", 0.0712, 0.2175, 0.5], ["B", "4g", 0.3773, 0.8773, 0]], "relaxed_in": "r²SCAN", "before_relaxation": {"source": "a calculated one from the Materials Cloud three-dimensional crystals database, as copied in the data set Massive Atomic Diversity", "space_group": "P4/mbm", "cell": {"a": 9.215, "c": 3.087}, "sites": [["Sc", "4g", 0.1743, 0.6743, 0], ["Ti", "2a", 0, 0, 0], ["Rh", "2c", 0, 0.5, 0.5], ["Rh", "8j", 0.0711, 0.217, 0.5], ["B", "4g", 0.3771, 0.8771, 0]]}}, "notes_on_the_results": {"notes": ["The formation energy is relative to hcp Sc (ferromagnetic in r²SCAN, unlike the real metal; the moments lower it by about 40 meV per atom), ω-Ti (lower in r²SCAN than its usual form), fcc Rh and α-rhombohedral B.", "The relaxed crystal is itself among the listed phases, one from Alexandria.", "No lower state came from starting with parallel spins.", "Its electrons could fill whole bands, but these overlap the next by at least 1.47 eV."]}, "run_times": {"relaxation_and_ground_state": ["r²SCAN single point, 4 runs (20 atoms): from 10 s (112 k-points, light settings) to 58 s (112 k-points, spin-polarised, light settings) on 4 vCPUs (AMD EPYC), summing to 2.1 min.", "r²SCAN single point (20 atoms, 324 k-points): 12 s on 16 vCPUs (AMD EPYC).", "r²SCAN relaxation (20 atoms, 144 k-points, 4 steps): 20 s on 16 vCPUs (AMD EPYC).", "r²SCAN single point with band energies (20 atoms, 162 k-points, bands at 114 k-points): 19 s on 16 vCPUs (AMD EPYC).", "Together these used 22 vCPU-minutes."]}}